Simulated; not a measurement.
{"series": "Responses to fields and strains: Al0.67Sc0.33N with n As on anion sites, in a cell of 48 formula units, stress-free", "what_changes": "the number n", "about": "These values are gathered from the members' own records, and the series may have further members that aren't given here. A pair of members is compared in the methods that have both. The methods disagree on it if two put it in opposite orders, each by more than any stated margin, and it's otherwise too close to tell if one is within that margin. Signs are counted likewise. A percentage is null where the mean size is within the margin. Agreement between methods doesn't show that they're right.", "quantities": [{"quantity": "the wurtzite phase's static permittivity along c", "methods_and_checks": ["DFT, for one domain at 0 K, from structures that the learned potential PET-MAD proposed. Each functional has its own relaxations. Against measurements, the static permittivity of stress-free cells in r²SCAN+rVV10 had errors of −35 to +15% (9 values) in AlN and its alloys."], "members": [{"member": "n = 0 (Al32Sc16N48)", "r²SCAN+rVV10": 12.93, "r²SCAN": 12.89, "PBEsol": 13.91, "LDA": 13.76, "HSE06": 12.78}, {"member": "n = 1 (Al32Sc16N47As)", "r²SCAN+rVV10": 13.43, "r²SCAN": 13.45, "PBEsol": 14.49, "LDA": 14.26, "HSE06": 13.25}, {"member": "n = 2 (Al32Sc16N46As2)", "r²SCAN+rVV10": 12.85, "r²SCAN": 12.86, "PBEsol": 13.77, "LDA": 13.57, "HSE06": 12.61}, {"member": "n = 4 (Al32Sc16N44As4)", "r²SCAN+rVV10": 13.92, "r²SCAN": 14.03, "PBEsol": 15.16, "LDA": 14.88, "HSE06": 13.64}], "agreement": {"margin": 0.05, "all methods": {"on_each_member's_sign": {"agree": 4, "disagree": 0}, "on_each_pair's_order": {"agree": 5, "disagree": 0, "too_close_to_tell": 1}}, "r²SCAN against r²SCAN+rVV10": {"on_each_member's_sign": {"agree": 4, "disagree": 0}, "on_each_pair's_order": {"agree": 5, "disagree": 0, "too_close_to_tell": 1}, "mean_difference": 0.025, "mean_absolute_difference_as_percent_of_the_mean_size": 0.3, "mean_absolute_difference_in_changes_between_members_as_percent_of_their_mean_size": 12.4}, "PBEsol against r²SCAN+rVV10": {"on_each_member's_sign": {"agree": 4, "disagree": 0}, "on_each_pair's_order": {"agree": 6, "disagree": 0}, "mean_difference": 1.05, "mean_absolute_difference_as_percent_of_the_mean_size": 7.9, "mean_absolute_difference_in_changes_between_members_as_percent_of_their_mean_size": 28.0}, "LDA against r²SCAN+rVV10": {"on_each_member's_sign": {"agree": 4, "disagree": 0}, "on_each_pair's_order": {"agree": 6, "disagree": 0}, "mean_difference": 0.835, "mean_absolute_difference_as_percent_of_the_mean_size": 6.3, "mean_absolute_difference_in_changes_between_members_as_percent_of_their_mean_size": 19.4}, "HSE06 against r²SCAN+rVV10": {"on_each_member's_sign": {"agree": 4, "disagree": 0}, "on_each_pair's_order": {"agree": 6, "disagree": 0}, "mean_difference": -0.212, "mean_absolute_difference_as_percent_of_the_mean_size": 1.6, "mean_absolute_difference_in_changes_between_members_as_percent_of_their_mean_size": 12.1}}}, {"quantity": "the wurtzite phase's e33, in C/m²", "methods_and_checks": ["DFT, for one domain at 0 K, from structures that the learned potential PET-MAD proposed. Each functional has its own relaxations. Against measurements, the constants e of stress-free cells in r²SCAN+rVV10 had errors of −13 to +24% (14 values) in AlN and its alloys."], "members": [{"member": "n = 0 (Al32Sc16N48)", "r²SCAN+rVV10": 2.52, "r²SCAN": 2.41, "PBEsol": 2.69, "LDA": 2.85, "HSE06": 2.53}, {"member": "n = 1 (Al32Sc16N47As)", "r²SCAN+rVV10": 2.4, "r²SCAN": 2.31, "PBEsol": 2.55, "LDA": 2.68, "HSE06": 2.4}, {"member": "n = 2 (Al32Sc16N46As2)", "r²SCAN+rVV10": 2.02, "r²SCAN": 1.95, "PBEsol": 2.1, "LDA": 2.22, "HSE06": 2.01}, {"member": "n = 4 (Al32Sc16N44As4)", "r²SCAN+rVV10": 1.7, "r²SCAN": 1.62, "PBEsol": 1.79, "LDA": 1.89, "HSE06": 1.67}], "agreement": {"margin": 0.015, "all methods": {"on_each_member's_sign": {"agree": 4, "disagree": 0}, "on_each_pair's_order": {"agree": 6, "disagree": 0}}, "r²SCAN against r²SCAN+rVV10": {"on_each_member's_sign": {"agree": 4, "disagree": 0}, "on_each_pair's_order": {"agree": 6, "disagree": 0}, "mean_difference": -0.0875, "mean_absolute_difference_as_percent_of_the_mean_size": 4.1, "mean_absolute_difference_in_changes_between_members_as_percent_of_their_mean_size": 4.6}, "PBEsol against r²SCAN+rVV10": {"on_each_member's_sign": {"agree": 4, "disagree": 0}, "on_each_pair's_order": {"agree": 6, "disagree": 0}, "mean_difference": 0.122, "mean_absolute_difference_as_percent_of_the_mean_size": 5.7, "mean_absolute_difference_in_changes_between_members_as_percent_of_their_mean_size": 11.6}, "LDA against r²SCAN+rVV10": {"on_each_member's_sign": {"agree": 4, "disagree": 0}, "on_each_pair's_order": {"agree": 6, "disagree": 0}, "mean_difference": 0.25, "mean_absolute_difference_as_percent_of_the_mean_size": 11.6, "mean_absolute_difference_in_changes_between_members_as_percent_of_their_mean_size": 17.6}, "HSE06 against r²SCAN+rVV10": {"on_each_member's_sign": {"agree": 4, "disagree": 0}, "on_each_pair's_order": {"agree": 6, "disagree": 0}, "mean_difference": -0.0075, "mean_absolute_difference_as_percent_of_the_mean_size": 0.6, "mean_absolute_difference_in_changes_between_members_as_percent_of_their_mean_size": 4.6}}}, {"quantity": "the wurtzite phase's d33 with its plane clamped, in pm/V", "methods_and_checks": ["DFT, for one domain at 0 K, from structures that the learned potential PET-MAD proposed. Each functional has its own relaxations. Against measurements, the constants d of stress-free cells in r²SCAN+rVV10 had errors of −22 to +28% (9 values) in AlN and its alloys."], "members": [{"member": "n = 0 (Al32Sc16N48)", "r²SCAN+rVV10": 12.06, "r²SCAN": 11.32, "PBEsol": 14.52, "LDA": 15.29, "HSE06": 12.17}, {"member": "n = 1 (Al32Sc16N47As)", "r²SCAN+rVV10": 11.07, "r²SCAN": 10.54, "PBEsol": 13.11, "LDA": 13.52, "HSE06": 11.15}, {"member": "n = 2 (Al32Sc16N46As2)", "r²SCAN+rVV10": 8.45, "r²SCAN": 8.08, "PBEsol": 9.59, "LDA": 9.85, "HSE06": 8.4}, {"member": "n = 4 (Al32Sc16N44As4)", "r²SCAN+rVV10": 6.8, "r²SCAN": 6.48, "PBEsol": 7.83, "LDA": 8.02, "HSE06": 6.67}], "agreement": {"margin": 0.05, "all methods": {"on_each_member's_sign": {"agree": 4, "disagree": 0}, "on_each_pair's_order": {"agree": 6, "disagree": 0}}, "r²SCAN against r²SCAN+rVV10": {"on_each_member's_sign": {"agree": 4, "disagree": 0}, "on_each_pair's_order": {"agree": 6, "disagree": 0}, "mean_difference": -0.49, "mean_absolute_difference_as_percent_of_the_mean_size": 5.1, "mean_absolute_difference_in_changes_between_members_as_percent_of_their_mean_size": 7.7}, "PBEsol against r²SCAN+rVV10": {"on_each_member's_sign": {"agree": 4, "disagree": 0}, "on_each_pair's_order": {"agree": 6, "disagree": 0}, "mean_difference": 1.67, "mean_absolute_difference_as_percent_of_the_mean_size": 17.4, "mean_absolute_difference_in_changes_between_members_as_percent_of_their_mean_size": 28.2}, "LDA against r²SCAN+rVV10": {"on_each_member's_sign": {"agree": 4, "disagree": 0}, "on_each_pair's_order": {"agree": 6, "disagree": 0}, "mean_difference": 2.07, "mean_absolute_difference_as_percent_of_the_mean_size": 21.6, "mean_absolute_difference_in_changes_between_members_as_percent_of_their_mean_size": 38.5}, "HSE06 against r²SCAN+rVV10": {"on_each_member's_sign": {"agree": 4, "disagree": 0}, "on_each_pair's_order": {"agree": 6, "disagree": 0}, "mean_difference": 0.0025, "mean_absolute_difference_as_percent_of_the_mean_size": 1.0, "mean_absolute_difference_in_changes_between_members_as_percent_of_their_mean_size": 4.6}}}, {"quantity": "the wurtzite phase's thickness coupling kt², in %", "methods_and_checks": ["DFT, for one domain at 0 K, from structures that the learned potential PET-MAD proposed. Each functional has its own relaxations. Against measurements, the coupling of stress-free cells in r²SCAN+rVV10 had errors of −4 to +94% (7 values) in AlN and its alloys."], "members": [{"member": "n = 0 (Al32Sc16N48)", "r²SCAN+rVV10": 21.0, "r²SCAN": 19.3, "PBEsol": 24.0, "LDA": 26.4, "HSE06": 21.4}, {"member": "n = 1 (Al32Sc16N47As)", "r²SCAN+rVV10": 18.3, "r²SCAN": 17.0, "PBEsol": 20.6, "LDA": 22.3, "HSE06": 18.6}, {"member": "n = 2 (Al32Sc16N46As2)", "r²SCAN+rVV10": 13.1, "r²SCAN": 12.1, "PBEsol": 14.2, "LDA": 15.4, "HSE06": 13.1}, {"member": "n = 4 (Al32Sc16N44As4)", "r²SCAN+rVV10": 8.6, "r²SCAN": 7.8, "PBEsol": 9.5, "LDA": 10.3, "HSE06": 8.4}], "agreement": {"margin": 0.15, "all methods": {"on_each_member's_sign": {"agree": 4, "disagree": 0}, "on_each_pair's_order": {"agree": 6, "disagree": 0}}, "r²SCAN against r²SCAN+rVV10": {"on_each_member's_sign": {"agree": 4, "disagree": 0}, "on_each_pair's_order": {"agree": 6, "disagree": 0}, "mean_difference": -1.2, "mean_absolute_difference_as_percent_of_the_mean_size": 7.9, "mean_absolute_difference_in_changes_between_members_as_percent_of_their_mean_size": 7.1}, "PBEsol against r²SCAN+rVV10": {"on_each_member's_sign": {"agree": 4, "disagree": 0}, "on_each_pair's_order": {"agree": 6, "disagree": 0}, "mean_difference": 1.83, "mean_absolute_difference_as_percent_of_the_mean_size": 12.0, "mean_absolute_difference_in_changes_between_members_as_percent_of_their_mean_size": 17.7}, "LDA against r²SCAN+rVV10": {"on_each_member's_sign": {"agree": 4, "disagree": 0}, "on_each_pair's_order": {"agree": 6, "disagree": 0}, "mean_difference": 3.35, "mean_absolute_difference_as_percent_of_the_mean_size": 22.0, "mean_absolute_difference_in_changes_between_members_as_percent_of_their_mean_size": 30.2}, "HSE06 against r²SCAN+rVV10": {"on_each_member's_sign": {"agree": 4, "disagree": 0}, "on_each_pair's_order": {"agree": 6, "disagree": 0}, "mean_difference": 0.125, "mean_absolute_difference_as_percent_of_the_mean_size": 1.5, "mean_absolute_difference_in_changes_between_members_as_percent_of_their_mean_size": 5.0}}}, {"quantity": "the wurtzite phase's C33, in GPa", "methods_and_checks": ["DFT, for one domain at 0 K, from structures that the learned potential PET-MAD proposed. Each functional has its own relaxations. Against measurements, the stiffness of stress-free cells in r²SCAN+rVV10 had errors of −16 to +14% (19 values) in AlN and its alloys."], "members": [{"member": "n = 0 (Al32Sc16N48)", "r²SCAN+rVV10": 209.0, "r²SCAN": 213.0, "PBEsol": 185.0, "LDA": 187.0, "HSE06": 208.0}, {"member": "n = 1 (Al32Sc16N47As)", "r²SCAN+rVV10": 217.0, "r²SCAN": 219.0, "PBEsol": 194.0, "LDA": 199.0, "HSE06": 216.0}, {"member": "n = 2 (Al32Sc16N46As2)", "r²SCAN+rVV10": 240.0, "r²SCAN": 241.0, "PBEsol": 219.0, "LDA": 226.0, "HSE06": 239.0}, {"member": "n = 4 (Al32Sc16N44As4)", "r²SCAN+rVV10": 249.0, "r²SCAN": 250.0, "PBEsol": 229.0, "LDA": 236.0, "HSE06": 250.0}], "agreement": {"margin": 1.5, "all methods": {"on_each_member's_sign": {"agree": 4, "disagree": 0}, "on_each_pair's_order": {"agree": 6, "disagree": 0}}, "r²SCAN against r²SCAN+rVV10": {"on_each_member's_sign": {"agree": 4, "disagree": 0}, "on_each_pair's_order": {"agree": 6, "disagree": 0}, "mean_difference": 2.0, "mean_absolute_difference_as_percent_of_the_mean_size": 0.9, "mean_absolute_difference_in_changes_between_members_as_percent_of_their_mean_size": 7.0}, "PBEsol against r²SCAN+rVV10": {"on_each_member's_sign": {"agree": 4, "disagree": 0}, "on_each_pair's_order": {"agree": 6, "disagree": 0}, "mean_difference": -22.0, "mean_absolute_difference_as_percent_of_the_mean_size": 9.6, "mean_absolute_difference_in_changes_between_members_as_percent_of_their_mean_size": 9.8}, "LDA against r²SCAN+rVV10": {"on_each_member's_sign": {"agree": 4, "disagree": 0}, "on_each_pair's_order": {"agree": 6, "disagree": 0}, "mean_difference": -16.8, "mean_absolute_difference_as_percent_of_the_mean_size": 7.3, "mean_absolute_difference_in_changes_between_members_as_percent_of_their_mean_size": 21.7}, "HSE06 against r²SCAN+rVV10": {"on_each_member's_sign": {"agree": 4, "disagree": 0}, "on_each_pair's_order": {"agree": 6, "disagree": 0}, "mean_difference": -0.5, "mean_absolute_difference_as_percent_of_the_mean_size": 0.4, "mean_absolute_difference_in_changes_between_members_as_percent_of_their_mean_size": 4.2}}}]}